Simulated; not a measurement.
{"formula": "UNi5", "space_group": "F-43m", "property": "phonon-limited electrical resistivity", "method": {"name": "An attempt at harmonic phonons and their coupling to the electrons by linear response in r²SCAN, without spin–orbit coupling, and then at the Boltzmann equation, whose result our own script scales to the converged plasma energy", "program": "dft", "known_error": "In our tests it gave 0.35 to 1.6 times the measured resistivities of 37 compounds, and typically 0.85 times, but no crystal in those tests has f electrons among its bands. None of those had U or a heavier element."}, "notes": ["r²SCAN treats the f electrons of U as ordinary band electrons, which is wrong where they are nearly localised. Their repulsion, which is left out, makes them heavier and scatters the carriers, so the real resistivity may be several times higher. Spin–orbit coupling is left out, which may matter with U.", "The remaining notes are on the crystal's structure and ground state.", "A real form can lie above another if it is made at high pressure or temperature. DFT can also misrank two forms, as r²SCAN puts rutile above anatase, and hcp Co above bcc.", "A partly filled 5f shell has several states in r²SCAN, and a calculation can end in one that is up to 0.1 eV per atom above the lowest, with another gap and another ranking of the magnetic orders. In our tests, r²SCAN's volumes for metals with moments on uranium ran from 4% too small to 7% too large.", "DFT can miss strong correlation in the 5f bands of uranium, so the real states at the Fermi level may be quite different.", "r²SCAN can give a metal moments that are too large, or that the real one lacks, and can choose the wrong order."], "caution": "Some of these results are doubtful; see the notes after them.", "values": {"resistivity_300K_microohm_cm": null}, "structure": {"cell": {"a": 6.705}, "sites": [["U", "4a", 0, 0, 0], ["Ni", "4c", 0.25, 0.25, 0.25], ["Ni", "16e", 0.6241, 0.6241, 0.6241]], "relaxed_in": "r²SCAN", "starting_structure": "a calculated one from the Materials Project"}, "ground_state": {"method": "r²SCAN", "program": "dft", "energy_above_hull_meV_per_atom": 6, "magnetic_order": "ferrimagnetic"}, "notes_on_the_results": {"notes": ["No value is given. The ground state has moments, which a run in PBEsol didn't keep, and this calculation is of the crystal without them.", "It is a semimetal or a poor metal, with a plasma energy of 0.9 eV in r²SCAN, whose few carriers depend too much on the functional and the mesh. The run's numbers follow all the same. They may be far off.", "The DFT code relaxed the crystal again in r²SCAN, where its volume is 0.4% smaller. Linear response gave its harmonic phonons and their coupling to the electrons, on a mesh that stands for a supercell 12 Å wide. The electrons' smearing of 0.4 eV, with which the phonons were calculated, can hide a weak charge-density wave. For the sums over the Fermi surface, the phonons and their coupling were interpolated onto a much denser mesh.", "By the Boltzmann equation, phonons give a perfect crystal 58.2 μΩ cm at 300 K.", "Carriers, in r²SCAN: a plasma energy of 0.91 eV, 0.25 states per eV per atom at the Fermi level, and a root mean square speed of 0.13 × 10⁶ m/s. The density of states is averaged over much less than 0.1 eV, and a mean over that range differs from it.", "Scattering: λ = 0.05, and λ_tr = 0.05 with each collision counted by how much it turns the current. Half of λ_tr comes from phonons under 14.4 meV. The lifetime, by Drude's formula, is 101 fs.", "In μΩ cm, the resistivity is 1207 λ_tr over the square of the plasma energy in eV, times 0.96 for how fully 300 K excites the phonons, and times 0.76 for the rest: the current favours the states that scatter least, and the bands change within kT of the Fermi level. With only the temperature and the phonons' excitation changed, as in Ziman's formula, it rises by 0.360% per K at 300 K, and falls to 9.61 μΩ cm at 77 K, where that formula errs high. Half of the resistivity at 77 K comes from phonons under 13.3 meV.", "The mean free path, weighted by the current, is 11.1 nm. A square wire 8 nm wide along an edge of the cubic cell would have 130 μΩ cm, if its walls scatter every electron diffusely. Wires in other directions may differ: in our two tests on cubic metals, they gave up to 7% more in NiAl, and about twice as much in ReO₃.", "By Drude's formula, the resistivity is scaled from the plasma energy on the Fermi surface's mesh to the converged one. The mean free path isn't scaled, and its change with the mesh isn't given. With an eighth of the points on the mesh for the Fermi surface, the resistivity comes out 3% higher, and the wire's differs by under 1%. The density of states on the mesh for the Fermi surface is 6% above the converged one, so λ is probably about as much too high. The figure that is given for the states at the Fermi level is the converged one, and not the mesh's. The phonons' own mesh wasn't refined. At q = (0.5, 0.5, 0.5) in the reciprocal axes of the cell that is given, where a distortion would double the primitive cell, the phonons are merely interpolated, so an instability there could be missed.", "The remaining notes are on the crystal's structure and ground state.", "The crystal lies 6 meV per atom above another structure of this formula, one built by analogy with a form of NpNi₅, in space group P6/mmm.", "The ground state's moments on uranium are the spins alone, without the orbital moments that spin–orbit coupling brings. The real moments on uranium, and their order, may be quite different, and in many such metals they vanish.", "Spin–orbit coupling takes the ground state's largest spin moment from 0.75 to 0.46 μB."]}, "run_times": {"this_property": ["r²SCAN single point, 2 runs (6 atoms): 6 s (5×5×5 k-mesh) and 12 s (11×11×11 k-mesh) on 4 vCPUs.", "r²SCAN relaxation (6 atoms, 8×8×8 k-mesh, 4 steps): 29 s on 4 vCPUs (AMD EPYC).", "r²SCAN DFPT electron–phonon coupling with its ground state, Boltzmann resistivity and Eliashberg equations (6 atoms, 432 k-points, 16-point q-mesh, 16,000-point fine k- and q-mesh): 30 min on 16 vCPUs (AMD EPYC).", "Together these used 8.0 vCPU-hours."]}}